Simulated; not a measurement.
{"formula": "Sr2LaPd2", "space_group": "P4/mbm", "property": "optical response and colour of a metal", "method": {"name": "r²SCAN", "program": "dft", "known_error": "In our tests on 21 metals, its reflectance near 633 nm missed the measured one by 4 percentage points in the median, but by 19 to 28 in copper, TiN and AuAl₂, and in an earlier test by 38 in VN."}, "notes": ["The spectrum is that of independent particles, without local fields or spin–orbit coupling. The free electrons' damping isn't calculated, but taken as 0.1 eV. The transitions between bands are smeared by 0.1 eV, and their lifetimes, which would smooth peaks and dips, are left out.", "A reflectance is a flat surface's at normal incidence, and the colour is that of its mirror reflection in daylight. They and ε are means over polarisations. The film is free-standing and has that mean ε, and the sunlight is AM1.5G. The sphere is far smaller than the wavelength, and a value for a range is a mean over photon energy. The dip is the lowest clear local minimum from 390 to 750 nm, and its place is only rough.", "r²SCAN misplaces the f levels of La, so the transitions from or to them are unreliable.", "The lowest plasmon is taken as the first energy at which ε₁ rises through zero with an ε₂ under 2, or under 5 if that zero is sharp. The strongest peak of energy loss can lie far higher."], "structure": {"cell": {"a": 7.839, "c": 4.735}, "sites": [["Sr", "4g", 0.1648, 0.6648, 0], ["La", "2b", 0, 0, 0.5], ["Pd", "4h", 0.3729, 0.8729, 0.5]], "relaxed_in": "r²SCAN", "starting_structure": "a calculated one from the Alexandria database"}, "values": {"unscreened_plasma_energy_of_free_electrons_eV": 2.54, "least_unscreened_plasma_energy_over_polarisations_eV": 2.26, "polarisation_of_plasmon_and_onset": "along c", "lowest_plasmon_eV": 7.42, "interband_onset_eV": null, "reflectance_percent": {"450 nm": 43, "550 nm": 48, "633 nm": 54, "650 nm": 55}, "permittivity_at_633_nm": {"ε1": -2.0, "ε2": 16}, "dip_in_reflectance": {"wavelength_nm": 440, "reflectance_percent": 42}, "interband_ε2": {"0.5 eV": 44, "0.75 eV": 34, "1 eV": 30, "1.25 eV": 25, "1.5 eV": 17, "2 eV": 15, "3 eV": 11, "5 eV": 4.4}, "plasmonic_quality_−ε1/ε2_at_633_nm": 0.12, "colour_CIELAB": {"L*": 75, "a*": 3, "b*": 7, "C*": 7}, "sunlight_absorbed_by_an_opaque_piece_percent": 46, "daylight_through_a_10_nm_film_percent": 34, "width_of_hyperbolic_range_eV": 0.0, "absorption_of_a_small_sphere_in_water_um2_per_um3": {"400 to 700 nm": 22, "700 to 1350 nm": 6.6}, "mean_interband_ε2_from_800_to_2500_nm": 29}, "ground_state": {"method": "r²SCAN", "program": "dft", "energy_above_hull_meV_per_atom": 93, "magnetic_order": "none"}, "notes_on_the_results": {"notes": ["The free electrons' plasma energy is 2.54 eV (2.3 across c and 3.0 along c). The plasmon is given for light polarised along c, where the crystal conducts best. That polarisation's ε₁ first rises through zero at 2.78 eV, but with an ε₂ of 7.0 that is too damped to count as a plasmon. The lowest zero that is sharp, or has little loss, is the plasmon at 7.42 eV. By axis, the lowest plasmons are: none under 8 eV (a zero at 0.34 eV is too damped) across c and 7.42 eV (a zero at 2.78 eV is too damped) along c.", "Up to 8 eV, the mean ε₂ of the transitions between bands has a local peak of 1.9 at 7.0 eV. For light polarised along c, the ε₂ of the transitions between bands is already over 1 at 0.3 eV, the lowest energy that is looked at, so no onset is given. A clear window, in which it stays under 1 just above the plasmon, is looked for only where the plasmon lies under 5 eV.", "The absorption of a small sphere of it in water has no strong, clear peak between 0.5 and 5 eV, but rises to 118 μm² per μm³ by 5 eV. The sphere's plasmon needs ε₁ near −3.5 and a small ε₂.", "From 0.34 eV to 1.93 eV, ε₁ is negative for one polarisation and positive for another, and that is the widest of several such stretches. But to count as hyperbolic it has to be larger in size than ε₂ in both, and no such range is 0.05 eV wide. Within that stretch it comes nearest at 0.88 eV, where ε is 13 + 28i across c and −18 + 36i along c."]}, "run_times": {"this_property": ["r²SCAN single point with independent-particle optics (10 atoms, 192 k-points, 96-point k-mesh for the optics, 211 bands, k·p interpolation between the k-points): 3.2 min on 4 vCPUs (Intel Xeon)."]}}